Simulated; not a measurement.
{"formula": "Al4SiC4", "space_group": "P6_3mc", "property": "band gap's change with temperature", "method": {"name": "the non-adiabatic theory of Allen, Heine and Cardona, with r²SCAN's electrons and harmonic phonons from displaced atoms in a supercell, and a learned potential's thermal expansion", "program": "VASP 6.6.1, with our DFT code for the Born charges, the electronic permittivity and the expansion's effect on the gap; UPET 0.3.1 for the learned potentials; phonopy 4.13.0 to test the phonons; and our own scripts for the force constants, the longest polar waves, Fröhlich's estimate and the expansion", "known_error": "In our tests on tetrahedral group IV, III–V and II–VI semiconductors, 12 slopes near 300 K were typically 12% off measurement, mostly too gentle, and 15 zero-point shifts 40% off (most against the values in Miglio et al., arXiv:2011.12765), mostly too large in size, but other crystals may err far more: in LiH the method missed nearly all of the gap's measured fall from 0 to 300 K."}, "notes": ["Each shift, and each change of the cell, is from the static crystal, whose atoms are at rest. A band edge's shift is positive upward in energy. The edges' wave vectors are the ground state's, and a real or warm crystal may order its valleys otherwise. Excitons, spin–orbit coupling and the phonons' anharmonicity are left out.", "The thermal expansion is by the quasi-harmonic approximation to first order, in the learned potential PET-OMAD, on a structure that the potential relaxed and DFT didn't. Its strains are put on the cell that is given, and DFT gives their effect on the gap.", "Such potentials' expansions are typically 10 to 20% off measurement, and sometimes far more, and they often err on which axis expands more.", "The phonons were calculated in one supercell, of 162 atoms and with one wave vector for its electrons, and interpolated to a mesh of 24×24×4, with a correction for longer polar waves.", "A broadening of the levels by 20 meV leaves the polar phonons' part of the slope unsure by about 20%, and usually too steep.", "The interpolation has the atoms' dipoles but not their quadrupoles, which overstates the piezoelectric coupling to sound, and can steepen the gap's fall by a few hundredths of a meV/K.", "Fröhlich's binding, αħω, is what the field of the polar phonons alone would give a carrier at its band edge, and is only for comparison. Its mass is the square of the mean of √m over directions and over the edge's bands, a polar phonon's energy from the edge.", "The gap at 300 K is the ground state's gap plus the shift, so it has that gap's error.", "The remaining notes are on the crystal's structure and ground state.", "The gap in r²SCAN is typically 20 to 30% too narrow, by our tests."], "caution": "The crystal's structure or ground state is in some doubt; see the notes after the results.", "structure": {"cell": {"a": 3.276, "c": 21.689}, "sites": [["Al", "2a", 0, 0, 0], ["Al", "2b", "1/3", "2/3", 0.0849], ["Al", "2b", "1/3", "2/3", 0.3035], ["Al", "2b", "1/3", "2/3", 0.8956], ["Si", "2a", 0, 0, 0.1858], ["C", "2a", 0, 0, 0.1], ["C", "2a", 0, 0, 0.3488], ["C", "2b", "1/3", "2/3", 0.2132], ["C", "2b", "1/3", "2/3", 0.9836]], "relaxed_in": "r²SCAN", "starting_structure": "a measured one from the Crystallography Open Database"}, "values": {"slope_at_300_K_meV_per_K": -0.33, "zero_point_shift_meV": -224, "shift_at_300_K_meV": -275, "change_from_0_to_300_K_meV": -51, "band_gap_at_300_K_in_r²SCAN_eV": 1.2, "by_vibrations_at_a_fixed_lattice": {"slope_at_300_K_meV_per_K": -0.33, "zero_point_shift_meV": -225, "shift_at_300_K_meV": -276}, "by_thermal_expansion": {"slope_at_300_K_meV_per_K": 0.0, "zero_point_shift_meV": 1, "shift_at_300_K_meV": 1}, "valence_edge_at_a_fixed_lattice": {"at": "Γ", "slope_at_300_K_meV_per_K": 0.17, "zero_point_shift_meV": 125, "shift_at_300_K_meV": 152}, "conduction_edge_at_a_fixed_lattice": {"at": "M", "slope_at_300_K_meV_per_K": -0.16, "zero_point_shift_meV": -100, "shift_at_300_K_meV": -123}, "frohlich_coupling": {"hole": 1.7, "electron": 0.53}, "frohlich_binding_meV": {"hole": 151, "electron": 48}, "frohlich_mass_m_e": {"hole": 3.6, "electron": 0.36}, "mean_electronic_permittivity": 7.1, "mean_static_permittivity": 14.4, "mean_polar_phonon_meV": 90, "mean_phonon_meV": 62, "rms_displacement_along_one_axis_pm": {"C": {"0 K": 5.0, "300 K": 6.1}, "Al": {"0 K": 4.5, "300 K": 6.3}, "Si": {"0 K": 4.1, "300 K": 5.5}}, "volume_change_in_a_learned_potential_percent": {"0 K": 0.93, "300 K": 1.13}, "axes_change_at_300_K_in_a_learned_potential_percent": {"a": 0.37, "c": 0.39}}, "measured": ["The measured band gap is about 2.5 eV, an indirect gap, at an unstated temperature, by spectroscopic ellipsometry, on a polycrystal, taken here to be of the form with space group P6_3mc (Pedesseau et al., arXiv:1507.06735, 2015).", "A measured gap includes the effects of vibrations and of spin–orbit coupling, which usually narrow it, and an optical one is lower again by the exciton's binding. Where the gap is indirect, a value that isn't said to be direct or indirect may be the lowest direct gap.", "Measured: band gap 2.5 eV (hexagonal wurtzite-type Al4SiC4, phase modulated spectroscopic ellipsometry).", "Measured: band gap 2.4 eV (hexagonal, single crystal, UV-Vis-NIR transmittance)."], "ground_state": {"method": "r²SCAN", "program": "our DFT code", "energy_above_hull_meV_per_atom": 51, "band_gap_eV": 1.47, "magnetic_order": "none"}, "notes_on_the_results": {"notes": ["A second learned potential, PET-MAD, gives its own expansion, likewise of a structure that it relaxed, which moves the gap by +2 meV at 0 K and +2 meV at 300 K, with a slope of 0.000 meV/K.", "Halving that mesh moves the shifts at 0 and 300 K by 11 and 9 meV, and the slope by 0.01 meV/K.", "In VASP's runs for the vibrations, the gap between the wave vectors of the ground state's edges is 1.46 eV before any shift.", "The remaining notes are on the crystal's structure and ground state.", "Learned potentials relaxed some other structures of this formula and put them higher, and DFT didn't calculate them, so one may still be lower."]}, "run_times": {"this_property": ["Our DFT code, r²SCAN single point, 8 runs (18 atoms): from 10 s (128 k-points) to 15 s (242 k-points) on 4 vCPUs (AMD EPYC), summing to 1.8 min.", "Our DFT code, r²SCAN DFPT permittivity and Born charges with their ground state (18 atoms, 128 k-points, further k-points of its own for the field's response): 15 s on 16 vCPUs (AMD EPYC).", "The learned potential PET-OMAD, relaxation, and quasi-harmonic phonons in supercells (18-atom unit cell): 2.1 min on 4 vCPUs (AMD EPYC).", "Our DFT code, r²SCAN single point with band energies, 7 runs (18 atoms, 98 k-points, bands at 31 k-points): 14 to 16 s each on 4 vCPUs (AMD EPYC), summing to 1.8 min.", "The learned potential PET-MAD, relaxation, and quasi-harmonic phonons in supercells (18-atom unit cell): 4.2 min on 4 vCPUs (Intel Xeon)."]}}